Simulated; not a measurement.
{"formula": "Rb2ZnI4", "space_group": "P2_1/m", "property": "relaxed structure and formation energy", "method": {"name": "r²SCAN+rVV10", "program": "our DFT code", "known_error": "On compounds with a large volume per atom in our tests, it missed measured formation enthalpies by 0.06 eV per atom and volumes by 1.7% on average. Its competing phases and elements may have used one too. Put on one zero, their energies agreed within 0.13 meV per atom in nine of ten, but about one magnetic run in fifty ended in another state."}, "notes": ["A learned potential took the relaxation's first steps, and DFT finished it. No distortion of lower symmetry was looked for, except any that an order of spins or orbitals brings, so the crystal may be unstable against one.", "The values with spin–orbit coupling rest on a further run, with no atom moved. All the others leave it out. In our tests on six compounds, our DFT code and VASP differed by 0.01 eV per atom on average in the coupling's effect on the formation energy.", "The hull is built from a list of measured and predicted phases of these elements, in the same method. Most of those were relaxed by a learned potential and then loosely by DFT, which in a few left the potential's cell as it was.", "A label such as Rb1 counts that element's sites, in the structure's order.", "The formation energy is relative to bcc Rb, hcp Zn and solid I₂.", "The gap of a halide in r²SCAN+rVV10 is typically 25 to 35% too narrow, by our tests.", "With spin–orbit coupling a gap in r²SCAN+rVV10 is usually too narrow, so it needn't be nearer the real one than the gap without."], "caution": "Some of these results are doubtful; see the notes after them.", "values": {"formation_energy_eV_per_atom": -1.3, "energy_above_hull_meV_per_atom": 0, "cohesive_energy_eV_per_atom": 2.61, "band_gap_eV": 3.59, "gap_is_direct": true, "least_direct_gap_eV": 3.59, "density_g_per_cm3": 4.19, "volume_Å3_per_atom": 42.15, "magnetic_order": "none", "formation_energy_with_spin_orbit_eV_per_atom": -1.286, "band_gap_with_spin_orbit_eV": 3.37, "least_direct_gap_with_spin_orbit_eV": 3.37, "dimensions_of_bonding": 3, "is_polar": false, "nearest_neighbours_Å": {"Zn–I": 2.6, "Rb–I": 3.6}, "neighbours": {"Rb1": "9 I at 3.60 to 4.23 Å and 1 Zn at 3.97 Å", "Rb2": "8 I at 3.67 to 4.13 Å", "Zn": "4 I (3 at 2.60 and 1 at 2.63 Å) [ZnI₄ tetrahedron, angles 105 to 114°]", "I1": "1 Zn at 2.60 Å and 4 Rb (1 at 3.60, 1 at 3.67 and 2 at 4.13 Å)", "I2": "1 Zn at 2.63 Å and 5 Rb at 3.71 to 4.23 Å", "I3": "1 Zn at 2.60 Å and 4 Rb at 3.69 to 3.78 Å"}, "lowest_mixture_of_other_formulas": [{"formula": "RbZnI3", "space_group": "P2_1", "share_of_atoms": 0.714, "formation_energy_eV_per_atom": -1.091, "structure_is_from": "OQMD"}, {"formula": "RbI", "space_group": "Fm-3m", "share_of_atoms": 0.286, "formation_energy_eV_per_atom": -1.71, "structure_is_from": "the Materials Project"}], "energy_above_that_mixture_meV_per_atom": -32}, "structure": {"cell": {"a": 7.567, "b": 8.058, "c": 10.287, "beta": 109.81}, "sites": [["Rb", "2e", 0.1942, 0.25, 0.0376], ["Rb", "2e", 0.2967, 0.25, 0.5869], ["Zn", "2e", 0.8037, 0.25, 0.2163], ["I", "2e", 0.5798, 0.25, 0.3596], ["I", "2e", 0.6308, 0.25, 0.9472], ["I", "4f", 0.0256, 0.5066, 0.2799]], "relaxed_in": "r²SCAN+rVV10", "before_relaxation": {"source": "a calculated one from the Materials Project", "space_group": "P2_1/m", "cell": {"a": 7.707, "b": 8.21, "c": 10.442, "beta": 109.71}, "sites": [["Rb", "2e", 0.195, 0.25, 0.0384], ["Rb", "2e", 0.291, 0.25, 0.5834], ["Zn", "2e", 0.8007, 0.25, 0.2136], ["I", "2e", 0.5803, 0.25, 0.3568], ["I", "2e", 0.6296, 0.25, 0.9487], ["I", "4f", 0.0192, 0.5031, 0.2766]]}}, "notes_on_the_results": {"notes": ["Another structure of this formula, one from the Materials Project in space group P2_1, is level with the crystal, and has nearly the same volume.", "No moments survive from a start with parallel spins.", "The band gap is direct, at Γ."]}, "run_times": {"relaxation_and_ground_state": ["Our DFT code, r²SCAN+rVV10 single point, 2 runs (14 atoms): 10 s (12 k-points) and 31 s (16 k-points, spin-polarised) on 4 vCPUs (AMD EPYC).", "Our DFT code, r²SCAN+rVV10 relaxation, 2 runs (14 atoms): 14 s (16 k-points, 6 steps) and 14 s (72 k-points, 2 steps) on 16 vCPUs (AMD EPYC).", "Our DFT code, r²SCAN+rVV10 single point with band energies, 2 runs (14 atoms, 3×3×3 k-mesh): 10 s (bands at 16 k-points) and 15 s (bands at 51 k-points) on 16 vCPUs (AMD EPYC).", "Our DFT code, r²SCAN+rVV10+SOC single point with band energies, 2 runs (14 atoms, 12 k-points): 21 s (bands at 11 k-points) and 25 s (with a search for the band edges over many further k-points) on 16 vCPUs (AMD EPYC).", "Together these used 29 vCPU-minutes."]}}